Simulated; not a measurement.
{"formula": "C4H10Hg2O6P2", "space_group": "P2_1/c", "property": "lattice thermal conductivity", "of": {"temperature_K": 300}, "method": {"name": "the phonons' Boltzmann equation with three-phonon, four-phonon and isotope scattering, and wave-like tunnelling between branches, on forces from r²SCAN+rVV10", "program": "The DFT code, phono3py 4.13 and FourPhonon 1.3, with our own scripts for the force constants", "known_error": "In our tests near 300 K, some in PBEsol, crystals that were too anharmonic for this method or had imaginary modes came out at 0.3 to 4 times the measured value."}, "notes": ["An element's sites are numbered in the order in which the structure lists them.", "Wavevectors q are in the reciprocal axes of the conventional cell.", "The values leave out spin–orbit coupling.", "The remaining notes are on the crystal's structure and ground state.", "The gap in r²SCAN+rVV10 is typically 20 to 30% too narrow, by our tests."], "caution": "Some of these results are doubtful; see the notes after them.", "structure": {"cell": {"a": 9.354, "b": 7.751, "c": 6.833, "beta": 96.17}, "sites": [["Hg", "4e", 0.0552, 0.1429, 0.0522], ["H", "4e", 0.2108, 0.6501, 0.8139], ["H", "4e", 0.3566, 0.5902, 0.5199], ["H", "4e", 0.3764, 0.1304, 0.9755], ["H", "4e", 0.4664, 0.6532, 0.1996], ["H", "4e", 0.473, 0.0695, 0.6568], ["C", "4e", 0.4148, 0.5304, 0.2292], ["C", "4e", 0.4231, 0.0036, 0.9504], ["P", "4e", 0.2324, 0.5352, 0.115], ["O", "4e", 0.1565, 0.6936, 0.1822], ["O", "4e", 0.1653, 0.1349, 0.6691], ["O", "4e", 0.2404, 0.5394, 0.8857]], "relaxed_in": "r²SCAN+rVV10", "starting_structure": "a measured one from the Crystallography Open Database"}, "values": {"conductivity_W_per_m_K": null}, "ground_state": {"method": "r²SCAN+rVV10", "program": "dft", "energy_above_hull_meV_per_atom": 65, "magnetic_order": "none"}, "notes_on_the_results": {"notes": ["The conductivity isn't settled, since the calculation gives its phonons a mean width of 15.0% of their frequencies, which is too wide for the method, whose limit is 8%. That width may be the method's error, since the crystal has stiff bonds, with phonons up to 3073 cm⁻¹, and where such bonds swing, as in a molecular ion, this method can overstate four-phonon scattering. Without four-phonon scattering, whose calculated rates are unsure once they are so high, the mean width would be 4.7%. The fitted force constants give no imaginary phonon.", "Much of the heat would pass by tunnelling between modes, which this method overestimates in a crystal of weakly bound layers, chains or molecules. The solution itself came to 1.54 W/(m K), as a mean over directions. That and the figures below may be far off, and count as no values. In our tests, crystals that were too anharmonic mostly came out at 0.4 to 0.9 times their measured conductivities, but CuI at 4 times. The force constants were fitted to the forces in 70 randomly displaced supercells, with Born charges found by perturbation theory with r²SCAN.", "By direction, the solution came to 1.08 W/(m K) along a, 2.48 along b and 1.06 along c, and its principal values are 1.00, 1.13 and 2.48. The lowest lies 37° from the normal to a and b. The lowest isn't settled, since much of it is tunnelling between modes, which this method overestimates across weakly bound layers or chains. The middle principal value, 1.13, may be too high, since 83% of it is tunnelling between modes, which this method overestimates across weakly bound chains or molecules.", "The heat capacity is 1.81 MJ/(m³ K). In displacements as large as classical thermal motion's, the cubic forces are 15% of the harmonic ones. The strongest bonds set that figure, which says little of a loosely held atom. Over all the modes, most of which carry little heat, the phonons' widths are on average 15.0% of their frequencies, and would be 4.7% without four-phonon scattering. Four-phonon collisions make 33% of the scattering of those that carry the heat.", "Half of the heat is carried by phonons below 33 cm⁻¹, and nine tenths below 231, in a spectrum that reaches 3073 and whose widest gap runs from 1491 to 2785. Half is carried by free paths of over 3.5 nm, in modes that hold 1.2% of the heat capacity. Half is carried by phonons that are faster than 1.3 km/s, and half by those that live longer than 3.0 ps. These medians follow whichever modes still carry the heat, so more scattering can raise them.", "By frequency, in steps of 50 cm⁻¹ from zero, the shares of the heat are 72, 9, 5, 3, 3, 2, 0, 1, 1 and 2%, with 4% above 500. By branch, counted from the lowest at each wavevector, the first 6 carry 18, 30, 13, 4, 3 and 3%, and the other 138 together 29%.", "These are the 8 modes with the largest shares of the heat on this mesh of 75 wavevectors, each with its number of equivalent wavevectors, its frequency, speed and lifetime, and their joint share: branch 2 at q = (0, 0, 1/5), ×2, 20 cm⁻¹, 2.2 km/s, 8.4 ps, 6.6%; branch 3 at q = (0, 0, 1/5), ×2, 34 cm⁻¹, 2.9 km/s, 4.6 ps, 6.2%; branch 2 at q = (0, 1/5, 0), ×2, 19 cm⁻¹, 2.1 km/s, 10 ps, 5.9%; branch 2 at q = (1/3, 0, 0), ×2, 22 cm⁻¹, 1.6 km/s, 7.1 ps, 3.7%; branch 1 at q = (0, 0, 1/5), ×2, 15 cm⁻¹, 1.4 km/s, 8.9 ps, 2.8%; branch 4 at q = (1/3, 0, 0), ×2, 39 cm⁻¹, 2.4 km/s, 2.0 ps, 2.4%; branch 1 at q = (0, 1/5, 1/5), ×4, 20 cm⁻¹, 1.3 km/s, 4.5 ps, 2.2%; branch 2 at q = (0, 1/5, 1/5), ×4, 22 cm⁻¹, 1.6 km/s, 3.0 ps, 2.1%. The modes nearest Γ also stand for the longer waves that the mesh misses, so their shares, and those of the lowest frequencies, depend on the mesh. The four-phonon rates are sampled at random, so the lifetime and share of a mode that is scattered mostly that way can be far off.", "It would be 11% higher without four-phonon scattering, the same with one isotope of each element, and the same by relaxation times, which treat every collision as resisting the flow. Tunnelling between modes gives 84% of it, or 1.3 W/(m K), which is left out of the shares of the heat above. Our own correction for the longest sound waves, which phono3py's mesh samples poorly, gives 3% of the conductivity. In grains of 100 nm, whose walls scatter every phonon, it is 1.52 W/(m K), or 99% as much. That includes 1.3 W/(m K) of tunnelling, which was calculated again with the walls' scattering added to the modes' widths. Of the heat in those grains, tunnelling aside, half is carried below 34 cm⁻¹ and nine tenths below 243, and the lowest three branches carry 59%. Tunnelling isn't calculated again for the mean values without four-phonon scattering and with one isotope of each element, but is held at 1.3 W/(m K).", "By the fitted force constants, the lowest optical mode at Γ is 40 cm⁻¹, with 68% of its kinetic energy on Hg, 15% on O (13% on O2) and 11% on C; and the lowest mode of the waves that double the cell, at q = (1/2, 0, 0), is 17 cm⁻¹, moving the atoms mostly along b, with 68% of its kinetic energy on Hg and 21% on O. Under 40 cm⁻¹ the fit can be off by tens of cm⁻¹, and can hide a weak instability. A mode can be low because its atoms are heavy, so these shares needn't show which atom is held most loosely.", "At 300 K its phonons are strongly damped. Heat then also shifts their frequencies, which is left out, and can change the value by a third or more. The widths and the four-phonon share may be too high, and the conductivity too low, since the crystal has stiff bonds, with phonons up to 3073 cm⁻¹, and where such bonds swing, as in a molecular ion, this method can overstate four-phonon scattering. Hydrogen's zero-point motion is large, and its effect on the force constants is left out. In our test, r²SCAN gave LiH 1.5 times its measured conductivity, and NaH 3 times a pressed pellet's.", "In its harmonic spectrum, by frozen waves, a mode at Γ or on the zone's boundary is too soft, beside the calculation's noise, to be sure of its frequency or that it's real."]}, "run_times": {"this_property": ["Drawing of randomly displaced supercells: 10 s on 4 vCPUs (Intel Xeon).", "r²SCAN+rVV10 single point, 74 runs: from 7 s (144 atoms, 2 k-points) to 92 s (240 atoms, 4 k-points) on 16 vCPUs, summing to 35 min.", "r²SCAN DFPT permittivity and Born charges with their ground state (48 atoms, 24 k-points, further k-points of its own for the field's response): 34 s on 16 vCPUs (Intel Xeon).", "phono3py and FourPhonon, phonon Boltzmann transport with three-phonon scattering and randomly sampled four-phonon processes, after a fit of force constants to given forces (48 atoms, 75 three-phonon q-points): 17 min on 16 vCPUs (AMD EPYC).", "Together these used 14 vCPU-hours."]}}